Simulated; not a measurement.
{"formula": "In2SnSe4", "space_group": "P-42m", "property": "spin–orbit splittings at the band edges", "method": {"name": "r²SCAN with spin–orbit coupling", "program": "dft", "known_error": "In our tests on 11 semiconductors with no atom heavier than tellurium, r²SCAN's split-off energies were typically 5% under the measured ones (in Carrier and Wei, arXiv:cond-mat/0403409), while its gaps are usually too narrow, and its spin splittings have had only one test against measurement (Sakano et al., arXiv:1205.3005)."}, "notes": ["The bands, and so the gap, were made self-consistent with spin–orbit coupling, with no atom moved.", "Coordinates of k are in the reciprocal axes of the conventional cell.", "The remaining notes are on the crystal's structure and ground state.", "With spin–orbit coupling a gap in r²SCAN+rVV10 is usually too narrow, so it needn't be nearer the real one than the gap without."], "caution": "Some of these results are doubtful; see the notes after them.", "values": {"r²SCAN_gap_without_the_coupling_eV": 0.52, "r²SCAN_gap_with_the_coupling_eV": 0.4, "valence_top_at": "near k = (0.5, 0.21, 0)", "conduction_bottom_at": "A", "valence_spin_splitting_meV": 98, "conduction_spin_splitting_meV": 0, "conduction_spin_splitting_coefficient_α_eV_Å": 0.18}, "structure": {"cell": {"a": 5.786, "c": 6.776}, "sites": [["In", "2e", 0.5, 0, 0], ["Sn", "1b", 0.5, 0.5, 0.5], ["Se", "4n", 0.2235, 0.2235, 0.2366]], "relaxed_in": "r²SCAN+rVV10", "starting_structure": "a calculated one from the Alexandria database"}, "ground_state": {"method": "r²SCAN+rVV10", "program": "dft", "energy_above_hull_meV_per_atom": 133, "magnetic_order": "none"}, "notes_on_the_results": {"notes": ["r²SCAN's gap with the coupling, 0.40 eV, is well under HSE06's with spin–orbit coupling, 0.71, which can make the spin splittings many times too large.", "Without the coupling, neither edge is a threefold level that lies clear of the other bands, so no split-off energy is given.", "Spins at the valence edge: the band's two branches lie 98 meV apart. The edge is a valley away from the k-points at which time reversal makes them meet, so it has no linear coefficient. Of such points the band comes nearest to the edge at X, 69 meV lower, near which its branches part by 2αk, with α of 0.33 eV Å along [0 0 1], 0.29 along [0 1 0], and next to nothing at right angles to both.", "Spins at the conduction edge: the band's two branches lie within 1 meV of each other. Near A they part by 2αk, with a linear coefficient α of 0.18 eV Å across [0 0 1] and next to nothing along it. The two branches carry next to no spin.", "The remaining notes are on the crystal's structure and ground state.", "Another structure of this formula, one from Alexandria in space group C2/m, lies 95 meV per atom below the crystal.", "In r²SCAN+rVV10, a gap as narrow as this crystal's is often half the real one, or less."]}, "run_times": {"this_property": ["r²SCAN single point, 2 runs (7 atoms): 7 s (36 k-points) and 13 s (192 k-points) on 4 vCPUs (AMD EPYC).", "r²SCAN single point with band energies, 3 runs (7 atoms, 96 k-points): from 11 s (bands at 17 k-points) to 24 s (bands at 80 k-points) on 4 vCPUs (AMD EPYC), summing to 53 s.", "r²SCAN+SOC single point with band energies (7 atoms, 64 k-points, with a search for the band edges over many further k-points): 28 s on 16 vCPUs (AMD EPYC).", "Together these used 12 vCPU-minutes."]}}